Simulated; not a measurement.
{"formula": "Zn2SnCl6", "space_group": "C2/c", "property": "electric field gradients and quadrupole couplings", "method": {"name": "r²SCAN+rVV10", "program": "dft", "known_error": "In our tests on 74 crystals, 83 quadrupole couplings of various elements lay typically 10% from the measured ones, and within 25% four times in five, though small ones can be far off."}, "notes": ["The gradients are for atoms at rest. Vzz is the tensor's principal value of largest size. A coupling is the size of eQVzz/h, for the isotope's tabulated quadrupole moment Q (Stone, IAEA, INDC(NDS)-0833, 2021). A site's number counts its element's sites in the structure's order.", "Spin–orbit coupling is left out, which can move the gradients at and beside Sn. In our tests it moved some heavy elements' by next to nothing, and Bi's in Bi₂Se₃ by over half.", "The remaining notes are on the crystal's structure and ground state.", "The gap of a halide in r²SCAN+rVV10 is typically 25 to 35% too narrow, by our tests."], "caution": "Some of these results are doubtful; see the notes after them.", "structure": {"cell": {"a": 12.614, "b": 11.907, "c": 6.423, "beta": 99.81}, "sites": [["Zn", "8f", 0.1886, 0.0803, 0.3147], ["Sn", "4e", 0, 0.3811, 0.25], ["Cl", "8f", 0.1198, 0.2283, 0.1121], ["Cl", "8f", 0.1309, 0.4002, 0.6572], ["Cl", "8f", 0.1337, 0.08, 0.6323]], "relaxed_in": "r²SCAN+rVV10", "starting_structure": "a calculated one from the Alexandria database"}, "values": {"sites": {"Zn": {"Vzz_1e21_V_per_m2": 0.7, "asymmetry": 0.68, "isotope": "67Zn", "quadrupole_coupling_size_MHz": 2.07, "highest_NQR_line_MHz": 0.578}, "Sn": {"Vzz_1e21_V_per_m2": -6.94, "asymmetry": 0.54}, "Cl1": {"Vzz_1e21_V_per_m2": 12.4, "asymmetry": 0.69, "Vzz_axis": "at 26° to its shortest bond (to Zn)", "isotope": "35Cl", "quadrupole_coupling_size_MHz": 24.6, "highest_NQR_line_MHz": 13.2}, "Cl2": {"Vzz_1e21_V_per_m2": 9.95, "asymmetry": 0.51, "Vzz_axis": "at 13° to its shortest bond (to Zn)", "isotope": "35Cl", "quadrupole_coupling_size_MHz": 19.7, "highest_NQR_line_MHz": 10.2}, "Cl3": {"Vzz_1e21_V_per_m2": -11.8, "asymmetry": 0.94, "Vzz_axis": "at 90° to its shortest bond (to Zn)", "isotope": "35Cl", "quadrupole_coupling_size_MHz": 23.4, "highest_NQR_line_MHz": 13.3}}}, "ground_state": {"method": "r²SCAN+rVV10", "program": "dft", "energy_above_hull_meV_per_atom": 38, "magnetic_order": "none"}, "notes_on_the_results": {"notes": ["By Löwdin's projections, Cl1's p orbital along the axis of Vzz holds 1.71 electrons, and the two across it 1.91 each on average; Cl2's p orbital along the axis of Vzz holds 1.77 electrons, and the two across it 1.90 each on average; Cl3's p orbital along the axis of Vzz holds 1.98 electrons, and the two across it 1.83 each on average. These counts move charge from anions to cations, so they compare only between sites with like neighbours, and to about 0.03 electron. In our tests an imbalance of under 0.2 electron followed the gradient poorly.", "Where the asymmetry is near 1, Vzz's sign and axis say little."]}, "run_times": {"this_property": ["r²SCAN+rVV10 single point with electric field gradients (18 atoms, 90 k-points): 14 s on 16 vCPUs (Intel Xeon).", "r²SCAN+rVV10 single point (18 atoms, 90 k-points): 18 s on 16 vCPUs (Intel Xeon).", "Together these used 8.5 vCPU-minutes."]}}